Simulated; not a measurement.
{"formula": "CaZrSi6O15·2H2O", "space_group": "C2/m", "property": "relaxed structure and formation energy", "method": {"name": "r²SCAN", "program": "dft", "known_error": "On oxides and halides in our tests, it missed measured formation enthalpies by 0.07 eV per atom and volumes by 1% on average. Its competing phases and elements may have used any of our builds. Put on one zero, their energies agreed within 0.13 meV per atom in nine of ten, but about one magnetic run in fifty ended in another state."}, "notes": ["The hull is built from a list of measured and predicted phases of these elements, in the same method. Most of those were relaxed by a learned potential and then loosely by DFT, which in a few left the potential's cell as it was.", "In our tests the cohesive energies of 22 transition metals missed by 0.4 eV per atom on average, and a compound carries its elements' errors in proportion.", "A label such as H1 counts that element's sites, in the structure's order.", "Our list of phases has no other structure of this formula, so none was compared.", "The gap in r²SCAN is typically 20 to 30% too narrow, by our tests."], "caution": "Some of these results are doubtful; see the notes after them.", "structure": {"cell": {"a": 14.052, "b": 14.197, "c": 7.913, "beta": 108.89}, "sites": [["Ca", "4i", 0.251, 0, 0.9629], ["Zr", "4e", 0.25, 0.25, 0], ["H", "8j", 0.0367, 0.0541, 0.7745], ["H", "8j", 0.0363, 0.4455, 0.8167], ["Si", "8j", 0.0037, 0.2552, 0.301], ["Si", "8j", 0.1671, 0.1106, 0.2819], ["Si", "8j", 0.1834, 0.386, 0.3304], ["O", "4h", 0, 0.2385, 0.5], ["O", "4i", 0.0807, 0, 0.789], ["O", "4i", 0.1416, 0, 0.2906], ["O", "4i", 0.321, 0, 0.6929], ["O", "4i", 0.4209, 0, 0.1413], ["O", "8j", 0.0609, 0.1641, 0.252], ["O", "8j", 0.0692, 0.3507, 0.2997], ["O", "8j", 0.1042, 0.2667, 0.8421], ["O", "8j", 0.2111, 0.129, 0.1217], ["O", "8j", 0.2265, 0.3496, 0.1781], ["O", "8j", 0.2469, 0.1425, 0.4711]], "relaxed_in": "r²SCAN", "before_relaxation": {"source": "a calculated one from the Materials Project", "space_group": "C2/m", "cell": {"a": 14.179, "b": 14.329, "c": 7.959, "beta": 109.21}, "sites": [["Ca", "4i", 0.2453, 0, 0.9528], ["Zr", "4e", 0.25, 0.25, 0], ["H", "8j", 0.0419, 0.0543, 0.7183], ["H", "8j", 0.0453, 0.4448, 0.829], ["Si", "8j", 0.0037, 0.2576, 0.3026], ["Si", "8j", 0.1597, 0.1099, 0.2699], ["Si", "8j", 0.1873, 0.3862, 0.3379], ["O", "4h", 0, 0.2338, 0.5], ["O", "4i", 0.0858, 0, 0.7332], ["O", "4i", 0.1301, 0, 0.2714], ["O", "4i", 0.3187, 0, 0.6921], ["O", "4i", 0.4118, 0, 0.1401], ["O", "8j", 0.0558, 0.1661, 0.2443], ["O", "8j", 0.0739, 0.3508, 0.3131], ["O", "8j", 0.1048, 0.275, 0.8377], ["O", "8j", 0.2036, 0.1288, 0.1094], ["O", "8j", 0.2283, 0.3476, 0.1841], ["O", "8j", 0.2406, 0.1381, 0.462]]}}, "values": {"formation_energy_eV_per_atom": -2.732, "energy_above_hull_meV_per_atom": 8, "cohesive_energy_eV_per_atom": 5.95, "band_gap_eV": 5.59, "gap_is_direct": false, "least_direct_gap_eV": 5.61, "density_g_per_cm3": 2.56, "volume_Å3_per_atom": 12.88, "magnetic_order": "none", "dimensions_of_bonding": 3, "is_polar": false, "nearest_neighbours_Å": {"H–O": 0.97, "Si–O": 1.58, "Zr–O": 2.04, "Ca–O": 2.34}, "neighbours": {"Ca": "7 O at 2.34 to 2.63 Å [distorted CaO₇ pentagonal bipyramid]", "Zr": "6 O (2 at 2.04, 2 at 2.10 and 2 at 2.13 Å) [ZrO₆ octahedron, angles 83 to 97°]", "H1": "1 O at 0.97 Å, facing 1 O at 2.04 Å (O–H···O 177°)", "H2": "1 O at 0.97 Å, facing 1 O at 1.99 Å (O–H···O 169°)", "Si1, Si2 and Si3": "4 O at 1.58 to 1.64 Å [SiO₄ tetrahedron, angles 104 to 113°]", "O1, O3, O6, O7 and O11": "2 Si at 1.61 to 1.64 Å (142 to 163° apart)", "O2 and O5": "2 H at 0.97 Å (105 to 106° apart) and 1 Ca at 2.34 to 2.35 Å", "O4": "2 Si at 1.63 Å (168° apart) and 1 Ca at 2.63 Å", "O8": "1 Si at 1.58 Å and 1 Zr at 2.04 Å (Si–O–Zr 165°)", "O9 and O10": "1 Si at 1.60 Å, 1 Zr at 2.10 to 2.13 Å (Si–O–Zr 135 to 155°) and 1 Ca at 2.39 to 2.48 Å"}, "shortest_distances_of_other_pairs_Å": {"Si–Si": 3.08, "Ca–Si": 3.2, "Zr–Si": 3.46, "Ca–Zr": 3.56}, "lowest_mixture_of_other_formulas": [{"formula": "SiO2", "space_group": "P3_221", "share_of_atoms": 0.414, "formation_energy_eV_per_atom": -3.021, "structure_is_from": "the Materials Project"}, {"formula": "Ca2Si2O5(OH)2·H2O", "space_group": "Fdd2", "share_of_atoms": 0.276, "formation_energy_eV_per_atom": -2.442, "structure_is_from": "the Materials Project"}, {"formula": "ZrSiO4", "space_group": "I4_1/amd", "share_of_atoms": 0.207, "formation_energy_eV_per_atom": -3.422, "structure_is_from": "the Materials Project"}, {"formula": "H2O", "space_group": "Cmc2_1", "share_of_atoms": 0.103, "formation_energy_eV_per_atom": -1.045, "structure_is_from": "the Materials Project"}], "energy_above_that_mixture_meV_per_atom": 8}, "notes_on_the_results": {"notes": ["DFT reaches this structure both by itself and after a learned potential has taken the relaxation's first steps. No distortion of lower symmetry was looked for, except any that an order of spins or orbitals brings, so the crystal may be unstable against one.", "The crystal's relaxation moved far from the starting structure.", "Through its 7 O, Ca shares edges with 2 Zr and 2 Si, and corners with 2 Si. Through its 6 O, Zr shares edges with 2 Ca, and corners with 6 Si. Through its 4 O, Si1 shares corners with 1 Zr and 3 Si (Si–O–Si 142 to 163°). Through its 4 O, Si2 shares corners with 1 Ca, 1 Zr and 3 Si (Si–O–Si 147 to 152°). Through its 4 O, Si3 shares an edge with 1 Ca, and corners with 1 Zr and 3 Si (Si–O–Si 142 to 168°).", "The formation energy is relative to fcc Ca, ω-Zr (lower in r²SCAN than its usual form), H₂ molecules, diamond Si and O₂ molecules.", "The relaxed crystal is itself among the listed phases, one from the Materials Project, and the Materials Project or the COD lists a sample in its space group.", "No moments survive from a start with parallel spins.", "The band gap is indirect, from the zone-boundary point k = (0, 1, 0) to Γ. The least direct gap lies at Γ. Here k is in the reciprocal axes of the conventional cell."]}, "run_times": {"relaxation_and_ground_state": ["The learned potential PET-MAD, first guess at the structure, which DFT may not use (58 atoms): 26 s on 4 vCPUs (AMD EPYC).", "r²SCAN single point, 3 runs (58 atoms): from 13 s (12 k-points, spin-polarised) to 20 s (60 k-points) on 16 vCPUs (AMD EPYC), summing to 47 s.", "r²SCAN relaxation, 2 runs (58 atoms, 12 k-points): 20 s (7 steps) and 22 s (6 steps) on 16 vCPUs (AMD EPYC).", "r²SCAN single point with band energies, 2 runs (58 atoms, 12 k-points): 18 s (bands at 20 k-points) and 47 s (bands at 61 k-points) on 16 vCPUs (AMD EPYC).", "Together these used 43 vCPU-minutes."]}}